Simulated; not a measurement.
{"what": "The passage of one Ir atom through monolayer 1H-TaS₂ with O in place of one S of the upper face.", "series": ["Metals through monolayer 1H-TaS₂ with O in place of one S of the upper face (the metal changes)", "Ir through openings in monolayer 1H-TaS₂ (the opening changes)", "Ir through sheets with O in place of one chalcogen of the upper face (the sheet changes)"], "method": "Plane-wave PAW DFT in our DFT code, with a smooth cutoff about 570 eV, Gaussian smearing of 0.1 eV, a dipole correction and a search for lower electronic states at each minimum and top. Structures, and every value that names no other method, are from rev-vdW-DF2 on a shifted 2×2 k-mesh, at its own lattice constant. The values of r²SCAN+rVV10, RPBE are single points at those structures, and not their own minima or saddles. RPBE has no dispersion. In our tests r²SCAN+rVV10 made cells of this sheet magnetic with no guest, which is probably false and makes that method's values noisy. Each value under energies includes the change that rev-vdW-DF2 gave on a shifted 4×4 k-mesh. The periodic cell is neutral, with one guest, and the sheet free-standing, with no substrate, metal film or field. Energies are static, with no zero-point or thermal terms, and with collinear spin and no spin–orbit coupling.", "search": "The learned potential PET-MAD-S 1.6 proposed the structures: it dropped the atom on up to ten spots of each face (or of one, where they're alike) and put it at 16 random places in the sheet, all within 2.5 Å of the defect's middle, and relaxed 14 ways through, of which 3 had their minima relaxed in DFT. The minima and tops given here were then relaxed in rev-vdW-DF2, with every atom free and the cell fixed, the tops by a climbing elastic band. The atom was also dropped into the widest channel, and straight over the potential's best landing, in rev-vdW-DF2 itself. The path is the lowest over all those hops, which may be joined through copies by symmetry. Hops that looked far lower than the highest weren't climbed. No search was made for a path on which one of the sheet's atoms goes on in the guest's place, so a lower route may exist. Bands were split at their relaxed dips, which then count as stops.", "lab_check": "The barriers are unchecked, as we found no measured one for a metal's passage through a known opening. Against related measurements, mostly on supported sheets or bulk crystals, r²SCAN+rVV10 missed two of our marks. Taking a top under the free atom's energy plus 0.3 eV as passable, it gave 4 of 5 reported outcomes (3 of them inferred with DFT's help), but not the only one that was blocked, Au at bilayer silica. For K on graphene it gave a binding 46% (0.46 eV) stronger, and a height just over 7% lower, than those on graphite, against marks of 25% and 7%. It met our marks on 6 bond lengths in graphene's holes (1.2% off on average; 4 are EXAFS fits of N-doped carbon powders) and on adatoms' sites and magnetism (5 of 6 right, but not Co's site).", "known_errors": "The search can miss a lower path or minimum. A second one, with other random starts and twice the effort, moved 5 of 58 random cases' barriers by over 0.1 eV: one down by 0.4 eV (53%), and four up by 8 to 14%. Another learned potential led DFT to a barrier over 0.1 eV lower in 2 of 27 (by 4 to 5%), and to such a deeper minimum in 1 of 28 (by 7% of its binding). Cells about twice as large moved 10 barriers by 0.05 eV on average (1.5% of their mean, but 45% of the smallest), and their binding energies by up to 7%, though the cases that depend most on the k-mesh weren't among them. In 4 cases VASP, on the same structures, differed by up to 0.02 eV in the barrier (at most 8%) and up to 0.13 eV in the binding energy (29% of that one).", "definitions": "A minimum counts if the guest has pulled none of the sheet's atoms from its place and lies within 3.3 Å of the defect's axis, or else only where no other was found. A landing is the lowest such one that an atom dropped from that side relaxed into, which can lie within the sheet, or at which the proposed paths stopped at over 2.1 Å from the middle on that side, if the way from there has the same top. A barrier is the path's top over that landing, so it leaves out the energy to get away again afterwards. The binding energy is the free atom's and the empty sheet's, less that of the deepest minimum that counts, which needn't lie on the path. A height is over the sheet's middle plane, as that lies about the atom. The solid metal is fcc Ir. Where the atom slides on from such a landing, over humps of under 0.1 eV, to a minimum that still lies over 0.2 Å on its side, that is the landing instead.", "empty_sheet": {"cell": "Ta16O1S31", "unstrained_lattice_constant_A": 3.325, "faces_are_alike": false, "widest_straight_channel_radius_to_the_nuclei_A": 1.86, "cell_moment_muB": {"rev-vdW-DF2": 0.0, "r²SCAN+rVV10": 0.5, "RPBE": 0.0}, "work_function_of_the_upper_face_eV": 6.12, "about": "This is the lowest form that was found from starts near the plain cut. One whose atoms have hopped to other sites could be lower.", "largest_move_as_the_opening_relaxed_A": 0.2}, "free_atom_moment_muB": {"rev-vdW-DF2": 3.0, "r²SCAN+rVV10": 3.0, "RPBE": 3.0}, "outcome": "From above the atom can stop at a height of 1.7 Å, but a way that never rises more than 0.1 eV above that leads on to a minimum that is 0.11 eV lower, in rev-vdW-DF2 on the coarser k-mesh. So that minimum is taken as the landing. From below the atom can stop at a height of -1.7 Å, but a way that never rises more than 0.1 eV above that leads on to a minimum that is 1.03 eV lower, in rev-vdW-DF2 on the coarser k-mesh. So that minimum is taken as the landing. A trap lies on the path, out of which the atom has to climb about 2.5 eV in rev-vdW-DF2, more than the barrier from above.", "energies": {"barrier_from_above_eV": {"rev-vdW-DF2": 1.9, "r²SCAN+rVV10": 1.98, "RPBE": 1.92}, "barrier_from_below_eV": {"rev-vdW-DF2": 3.25, "r²SCAN+rVV10": 3.46, "RPBE": 3.3}, "binding_energy_eV": {"rev-vdW-DF2": 6.96, "r²SCAN+rVV10": 6.71, "RPBE": 5.79}, "top_over_the_free_atom_eV": {"rev-vdW-DF2": -3.7, "r²SCAN+rVV10": -3.26, "RPBE": -2.49}, "deepest_minimum_over_the_solid_metal_eV": {"rev-vdW-DF2": 0.76}, "top_over_the_solid_metal_eV": {"rev-vdW-DF2": 4.01}, "deepest_minimum_over_an_adatom_on_the_perfect_sheet_eV": {"rev-vdW-DF2": -1.27, "r²SCAN+rVV10": -1.57, "RPBE": -1.31}, "top_over_an_adatom_on_the_perfect_sheet_eV": {"rev-vdW-DF2": 1.99, "r²SCAN+rVV10": 1.89, "RPBE": 1.99}}, "landing_from_above": {"nearest_neighbours_A": {"O": [2.07], "S": [2.28, 2.46, 2.46], "Ta": [2.47, 2.84, 2.94]}, "guest_hirshfeld_moment_muB": 0.0, "guest_bader_charge_e": 0.12, "sheet_bonds_opened": ["O–Ta from 2.10 to 3.22 Å", "S–Ta from 2.49 to 3.60 Å"], "largest_move_of_a_sheet_atom_A": 0.86, "cell_moment_muB": {"rev-vdW-DF2": 0.0, "r²SCAN+rVV10": 1.39, "RPBE": 0.0}, "work_function_of_the_upper_face_eV": 5.83}, "top_of_the_path": {"nearest_neighbours_A": {"S": [2.28, 2.3, 2.39, 2.61], "Ta": [2.53, 2.71, 2.8]}, "guest_hirshfeld_moment_muB": 0.0, "guest_bader_charge_e": -0.13, "sheet_bonds_opened": ["O–Ta from 2.10 to 3.71 Å", "S–Ta from 2.50 to 4.14 Å", "S–Ta from 2.49 to 3.19 Å"], "sheet_bonds_made": ["S–Ta from 4.03 to 2.46 Å"], "largest_move_of_a_sheet_atom_A": 1.35, "cell_moment_muB": {"rev-vdW-DF2": 0.0, "r²SCAN+rVV10": 1.31, "RPBE": 0.0}, "work_function_of_the_upper_face_eV": 5.69, "energy_of_bending_the_sheet_alone_eV": 4.34}, "structures": {"about": "Cartesian positions in Å, from rev-vdW-DF2, of the guest and of 24 of the sheet's atoms about its way.", "cell": [[13.302, 0.0, 0.0], [-6.651, 11.52, 0.0], [0.0, 0.0, 17.0]], "empty": ["Ta -1.56 0.92 -0.04", "O 0.02 -0.03 0.97", "S 0.00 0.00 -1.77", "S -1.64 2.83 1.54", "S -1.69 2.88 -1.56", "Ta 1.69 -4.79 0.03", "Ta -0.03 -1.82 -0.04", "S 1.62 -2.82 1.55", "S 1.64 -2.88 -1.55", "Ta 1.55 0.95 -0.03", "S 3.25 0.01 1.54", "S 3.32 0.02 -1.54", "S 1.65 2.83 1.56", "S 1.69 2.87 -1.58", "Ta 3.33 -1.94 -0.01", "S 4.98 -2.88 1.57", "S -3.26 0.00 1.53", "S -3.33 0.02 -1.54", "Ta -1.70 -4.79 0.02", "S 0.00 -5.74 1.58", "S 0.00 -5.76 -1.51", "Ta -3.29 -1.94 -0.02", "S -1.62 -2.84 1.56", "S -1.64 -2.90 -1.58"], "landing_from_above": ["Ir -1.55 0.00 1.37", "Ta -1.72 1.02 -0.87", "O 0.50 -0.16 1.14", "S 0.19 -0.02 -1.77", "S -1.63 2.46 1.21", "S -1.65 3.14 -1.89", "Ta 1.67 -4.82 0.03", "Ta 0.17 -1.86 0.08", "S 1.72 -2.91 1.61", "S 1.67 -2.91 -1.55", "Ta 1.77 0.94 0.01", "S 3.39 -0.03 1.58", "S 3.39 -0.02 -1.56", "S 1.64 2.84 1.54", "S 1.73 2.88 -1.57", "Ta 3.35 -1.95 0.00", "S 4.98 -2.95 1.56", "S -3.78 -0.09 1.87", "S -3.59 -0.08 -1.66", "Ta -1.68 -4.80 0.07", "S -0.01 -5.70 1.62", "S -0.04 -5.69 -1.52", "Ta -3.48 -1.87 0.17", "S -1.60 -2.43 1.79", "S -1.67 -2.76 -1.33"], "top_of_the_path": ["Ir 0.18 -3.23 1.37", "Ta -2.08 1.20 -1.03", "O 0.39 0.16 1.54", "S -0.02 0.03 -1.37", "S -1.54 2.63 1.03", "S -1.63 3.21 -2.10", "Ta 1.83 -5.09 0.30", "Ta -0.80 -1.00 0.69", "S 2.32 -3.29 2.13", "S 1.45 -2.85 -0.61", "Ta 1.68 1.00 0.25", "S 3.39 0.07 1.80", "S 3.22 -0.11 -1.30", "S 1.66 2.99 1.55", "S 1.74 2.75 -1.57", "Ta 3.49 -1.92 0.43", "S 5.23 -3.02 1.68", "S -3.00 0.05 1.06", "S -3.64 -0.14 -2.12", "Ta -1.68 -4.84 0.03", "S -0.03 -5.80 1.76", "S 0.08 -5.69 -1.45", "Ta -3.59 -2.01 -0.28", "S -2.06 -2.88 1.75", "S -1.65 -2.75 -1.40"]}, "run_times": ["relaxation with rev-vdW-DF2 in our DFT code (3 atoms): 9 s on 8 vCPUs (AMD EPYC).", "starting structures, relaxed by the learned potential PET-MAD-S 1.6 (48 atoms): 43 s on 4 vCPUs (AMD EPYC).", "rev-vdW-DF2 relaxations in our DFT code, with searches for lower electronic states, 24 runs (48 to 49 atoms): 152 to 765 s each on 16 vCPUs (AMD EPYC, Intel Xeon).", "a search for resting places and paths, by the learned potential PET-MAD-S 1.6 (49 atoms): 2,270 s on 8 vCPUs (AMD EPYC).", "rev-vdW-DF2 climbing elastic band in our DFT code, with a search for lower electronic states at its top, 11 runs (49 atoms): 696 to 2,039 s each on 16 vCPUs (AMD EPYC).", "single points in our DFT code, with searches for lower electronic states, by rev-vdW-DF2, r²SCAN+rVV10, RPBE, 5 runs (1 to 49 atoms): 171 to 3,302 s each on 16 vCPUs (AMD EPYC).", "single points in our DFT code, with searches for lower electronic states, by rev-vdW-DF2 (48 atoms): 297 s on 16 vCPUs (Intel Xeon).", "rev-vdW-DF2 relaxation of the solid metal in our DFT code (1 atoms): 10 s on 8 vCPUs (AMD EPYC)."]}